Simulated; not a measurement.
{"formula": "Ca8Mn5Ti3O24", "space_group": "P4/mmm", "property": "effective masses", "method": {"name": "r²SCAN+U without spin–orbit coupling or phonons, as the bare bands' conductivity masses, averaged over each edge's carriers at 300 K", "program": "The DFT code and BoltzTraP2 26.3.1", "known_error": "We have no test on magnets, whose masses depend strongly on the functional and the U."}, "notes": ["A carrier's mass is the harmonic mean over directions.", "The distance to the next band is the least at one k-point, among the states within 0.1 eV of the edge.", "A density-of-states mass is that of one band with both spins which would hold as many carriers.", "The moments are held in their order, which a real crystal may have lost at 300 K. Another order, even of nearly the same energy, can halve or double a heavy mass.", "Values are capped at 50 mₑ. A heavier mass is only rough, and the interpolation's noise can make it far too light.", "The calculated cell is nearly 4 copies of a smaller one. That folds the bands, so the next band can be the same one, brought from another wavevector.", "These masses can depend strongly on the U, and with the same U two codes differed by a quarter in one of our tests. Real carriers in such a crystal may hop as small polarons, which are left out.", "The remaining notes are on the crystal's structure and ground state.", "In our tests on oxides, the gap in r²SCAN with a U missed measured ones by 0.5 eV on average, and was about as often too wide as too narrow.", "r²SCAN+U can choose the wrong magnetic order, or give one to a crystal that really has none."], "caution": "Some of these results are doubtful; see the notes after them.", "values": {"electron_mass_mₑ": 0.41, "electron_masses_by_direction_mₑ": {"in the ab plane": 0.27, "along c": "over 50"}, "electron_density_of_states_mass_mₑ": 1.2, "effective_density_of_conduction_states_at_300_K_per_cm3": 3.4e+19, "distance_to_the_next_conduction_band_of_its_spin_eV": 0.21, "distance_to_the_conduction_bottom_of_the_other_spin_eV": 0.0, "hole_mass_mₑ": 1.6, "hole_masses_by_direction_mₑ": {"in the ab plane": 1.1, "along c": 12}, "hole_density_of_states_mass_mₑ": 2.0, "effective_density_of_valence_states_at_300_K_per_cm3": 6.9e+19, "distance_to_the_next_valence_band_of_its_spin_eV": 0.0, "distance_to_the_valence_top_of_the_other_spin_eV": 0.07}, "structure": {"cell": {"a": 7.557, "c": 7.55}, "sites": [["Ca", "8r", 0.2481, 0.2481, 0.2442], ["Mn", "1a", 0, 0, 0], ["Mn", "1b", 0, 0, 0.5], ["Mn", "1c", 0.5, 0.5, 0], ["Mn", "2f", 0, 0.5, 0], ["Ti", "1d", 0.5, 0.5, 0.5], ["Ti", "2e", 0, 0.5, 0.5], ["O", "2g", 0, 0, 0.2486], ["O", "2h", 0.5, 0.5, 0.2446], ["O", "4i", 0, 0.5, 0.2446], ["O", "4l", 0.2495, 0, 0], ["O", "4m", 0.2456, 0, 0.5], ["O", "4n", 0.2496, 0.5, 0], ["O", "4o", 0.2494, 0.5, 0.5]], "relaxed_in": "r²SCAN+U (U = 1.7 eV on Mn and 1.4 eV on Ti)", "starting_structure": "a calculated one from the Materials Project"}, "ground_state": {"method": "r²SCAN+U", "program": "dft", "energy_above_hull_meV_per_atom": 61, "magnetic_order": "ferrimagnetic"}, "notes_on_the_results": {"notes": ["Electrons: 0.27 mₑ in the ab plane and over 3600 along c, with a harmonic mean of 0.41. Their density-of-states mass, that of one band with both spins which would hold as many carriers as all their valleys do, is 1.23 mₑ. At the edge's own wavevector, the next band of its spin lies 0.27 eV higher. Among the states within 0.1 eV of the edge, that vertical distance falls to about 0.21 eV. The other spin's edge lies at about the same level.", "The gap of these bands, 0.79 eV, is well under HSE06's, 1.84, but HSE06 can overstate the gaps of such compounds, so either may be the nearer."]}, "run_times": {"this_property": ["r²SCAN+U single point with band energies, 9 runs (40 atoms, 150 k-points, spin-polarised): from 25 s (bands at 24 k-points) to 3.9 min (bands at 160 k-points) on 16 vCPUs, summing to 16 min.", "BoltzTraP2, band interpolation and Boltzmann transport (40 atoms, 16 bands, 540 irreducible k-points): 9 s on 4 vCPUs (AMD EPYC).", "Together these used 4.4 vCPU-hours."]}}